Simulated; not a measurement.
{"material": "amorphous SiO₂/largely crystalline HfO₂ with an oxide layer of Ce", "family": "dipole layers between amorphous silica and largely crystalline hafnia", "design": {"dopant": "Ce", "codopant": null, "share": 50}, "added_cations_1e14_per_cm2": {"Ce": 7.26}, "method": "Learned potentials made this structure. NEP89 quenched the two films, and PET-MAD relaxed them, and then, with every mass set to 25 u, melted the middle of the stack at 5000 K, held it at 3200 K for 4.5 ps, cooled it to 1400 K in 9 ps and then to 100 K, and relaxed it. r²SCAN at 500 eV (PAW, Γ point, dipole correction) then relaxed it for up to 12 steps, towards 0.12 eV/Å. Atoms tagged 0 stayed where the potentials put them, and those tagged 2 moved as one body. The undoped stacks' and crystalline oxides' values were calculated beforehand in the DFT code, with the same PAW files. A threshold shift is the vacuum step of a blank, which is the same stack with a layer of HfO₂, less this stack's.", "check_against_measurements": "This method missed its check: for six elements, differences between mean shifts were 0.32 V off, where 0.25 was allowed and predicting no change gives 0.44. That supports a large change's direction, and not its size. The other quantities are unchecked. No measured shift was compared for Ce.", "limits": "There is no silicon channel, gate metal or fixed charge, and the layer was put at the interface by hand. The potentials have no explicit long-range electrostatics. PET-MAD's energies favour large dipoles more than r²SCAN's do, so it probably exaggerates differences between layers. The slab's free faces can set its gap. The melt's height is fixed by an assumed volume for each oxide, which the added thickness mostly repeats.", "note": "This is one small glass. Its step scatters from glass to glass by 0.6 to 1.2 V, depending on the layer, so only the mean of many is a prediction. A state's shares are as the DFT code divides it among the atoms, and another division would give other shares.", "zero_of_the_shifts": "The blank only adds HfO₂ to HfO₂, which should shift nothing, yet its vacuum step lies 0.26 ± 0.05 V from that of the stack with no layer, for an unknown cause. So the zero of these shifts is unsure by about that much, and those from the blank were mostly more negative than the measured ones.", "threshold_shift_of_all_cells_V": {"mean": -0.481, "standard_error": 0.057, "cells": 124, "mean_from_the_stack_with_no_layer": -0.22}, "r2SCAN": {"vacuum_step_hafnia_less_silica_eV": -1.776, "slab_gap_eV": 1.684, "highest_filled_state_shares": {"O": 0.92, "Si": 0.01, "Hf": 0.01, "Ce": 0.06}, "lowest_empty_state_shares": {"O": 0.03, "Si": 0.0, "Hf": 0.0, "Ce": 0.97}, "threshold_shift_V": 0.315, "largest_force_left_eV_per_angstrom": 0.108, "dopants": {"Ce": {"effective_coordination_number": 4.78, "oxygen_bond_angstrom": 2.223, "share_of_its_oxygens_on_Si": 0.39, "share_of_its_oxygens_on_Hf": 0.67}}, "Si_O_Si_bridges": 39, "oxygens_on_one_Si": 18, "O_O_bonds": 0}, "structure_from_the_learned_potentials": {"cell_angstrom": [10.5, 10.5, 30.0], "elements": "O Si O O O O O O O O O O O Si Si Si O O Si Si O O O O Si Si O Si Si O Si O Si O O O O Si O Si Si O O O Si O O O O O Si O O O O O O O Si O Si O Si O O Si Si Si Si O O O Hf O O Hf Hf O O O O O O O O O O O O Hf O O O Hf O Hf O O O O O O Hf O Hf O O Hf Hf Hf O O Hf O O O Hf Hf O O O O Hf O Hf Hf O Hf O Hf O Hf O O Hf Hf O O O Hf O O O Hf O Ce O O O O O O O Ce Ce O O Ce Ce O Ce Ce O O O O Ce O", "tags": "011001110001000011001101111100011001001110000010100101100001111000110011111211222221112122211112112122211122112122221122112121221122211222111212111111111111111111111111", "positions_angstrom": [[9.02, 7.674, 6.328], [8.619, 8.294, 12.542], [3.663, 7.733, 10.726], [6.569, 7.898, 8.938], [5.704, 0.952, 7.979], [2.136, 3.312, 12.272], [9.377, 9.663, 12.882], [2.532, 1.505, 10.308], [7.184, 9.766, 6.39], [5.627, 4.313, 5.762], [6.888, 3.154, 7.646], [1.474, 5.754, 13.187], [9.786, 10.264, 6.287], [10.114, 6.482, 6.666], [3.222, 9.884, 6.608], [6.782, 3.162, 6.018], [1.388, 8.443, 13.158], [3.455, 4.563, 14.32], [4.653, 4.762, 7.027], [9.652, 3.538, 6.302], [5.758, 6.163, 10.686], [9.572, 1.336, 14.947], [3.261, 10.345, 8.16], [5.799, 2.356, 10.042], [6.281, 1.912, 19.735], [2.205, 7.867, 10.021], [1.843, 9.454, 9.992], [2.705, 4.705, 12.904], [9.175, 4.836, 8.924], [6.327, 1.685, 5.528], [5.993, 0.391, 6.456], [6.997, 10.38, 10.041], [1.951, 10.035, 16.96], [0.166, 2.249, 6.161], [3.303, 5.57, 6.603], [9.698, 7.04, 12.827], [5.41, 5.811, 7.993], [2.508, 6.942, 7.02], [0.628, 1.276, 12.192], [6.522, 1.154, 10.934], [7.628, 8.962, 9.612], [2.224, 7.022, 8.612], [3.272, 8.268, 6.528], [9.987, 6.098, 8.258], [8.67, 9.215, 6.818], [1.891, 0.118, 5.987], [8.168, 8.253, 10.982], [4.352, 3.371, 7.864], [9.55, 9.178, 15.711], [10.084, 5.055, 5.856], [0.534, 0.724, 6.69], [9.738, 4.289, 10.333], [1.067, 7.062, 6.308], [6.696, 3.095, 16.47], [9.712, 2.205, 17.419], [8.748, 9.251, 8.44], [8.274, 3.358, 5.446], [9.363, 3.619, 7.886], [5.638, 2.512, 8.453], [3.048, 0.853, 12.925], [4.648, 0.713, 13.386], [3.626, 5.3, 11.737], [0.819, 7.094, 12.508], [4.597, 10.316, 5.888], [0.81, 0.624, 8.32], [6.348, 6.304, 9.193], [2.151, 1.727, 11.899], [4.508, 6.65, 11.591], [2.168, 0.381, 9.209], [7.698, 5.417, 9.188], [4.872, 7.191, 13.068], [1.086, 7.098, 10.915], [7.22, 7.815, 19.138], [0.13, 9.091, 20.801], [6.145, 3.554, 19.622], [1.968, 0.893, 24.121], [0.202, 8.013, 19.104], [0.493, 6.457, 20.511], [3.717, 7.292, 24.553], [3.716, 10.099, 24.493], [7.215, 10.101, 24.501], [7.218, 2.042, 24.552], [3.717, 4.85, 24.498], [7.308, 1.493, 20.917], [1.293, 3.725, 15.955], [3.625, 6.363, 20.233], [8.957, 4.896, 22.545], [1.796, 9.09, 15.689], [8.966, 7.618, 22.737], [8.966, 0.896, 24.123], [5.466, 10.144, 22.54], [3.682, 3.902, 20.918], [7.427, 7.28, 16.872], [3.921, 7.824, 18.705], [8.736, 9.387, 18.739], [1.967, 6.144, 24.125], [7.4, 8.838, 20.892], [1.493, 4.23, 18.629], [8.956, 10.145, 22.539], [4.273, 1.892, 16.725], [7.215, 4.852, 24.506], [5.466, 4.896, 22.544], [5.468, 0.894, 24.125], [1.719, 1.03, 16.365], [5.302, 5.196, 20.445], [3.301, 8.974, 20.449], [3.717, 2.04, 24.551], [0.218, 3.48, 23.025], [5.25, 0.34, 17.666], [2.035, 5.088, 20.381], [1.965, 4.892, 22.543], [7.226, 6.084, 20.635], [3.719, 8.73, 23.022], [1.968, 2.365, 22.734], [5.467, 7.617, 22.74], [1.964, 10.14, 22.538], [4.982, 3.544, 15.435], [9.182, 5.472, 20.498], [0.215, 10.1, 24.491], [0.218, 7.292, 24.551], [10.238, 1.178, 20.282], [1.915, 1.838, 19.0], [0.218, 8.729, 23.021], [0.249, 3.898, 20.951], [7.217, 3.485, 23.028], [10.454, 2.812, 19.184], [7.218, 7.294, 24.554], [3.718, 3.481, 23.025], [5.066, 2.121, 14.045], [9.924, 3.246, 15.601], [0.219, 2.041, 24.55], [8.966, 6.146, 24.128], [5.469, 2.368, 22.739], [3.372, 9.855, 17.796], [2.496, 2.729, 17.273], [5.468, 6.145, 24.129], [8.967, 2.369, 22.737], [0.216, 4.85, 24.496], [8.89, 4.884, 16.225], [8.644, 10.472, 20.503], [7.048, 1.174, 18.448], [1.967, 7.614, 22.736], [5.606, 6.416, 18.765], [7.217, 8.734, 23.025], [0.922, 9.751, 18.224], [2.357, 5.982, 16.219], [6.588, 10.14, 16.305], [1.949, 7.2, 18.32], [7.792, 1.867, 11.616], [9.573, 3.889, 13.717], [5.472, 0.556, 11.994], [4.78, 9.874, 14.283], [4.833, 1.206, 19.547], [8.549, 0.283, 16.731], [9.563, 2.922, 11.961], [5.958, 5.371, 15.538], [9.063, 6.83, 18.913], [0.556, 10.159, 14.127], [7.078, 4.872, 17.373], [8.847, 4.09, 19.169], [2.098, 0.122, 20.232], [5.535, 7.952, 14.937], [5.632, 8.998, 18.643], [4.056, 7.392, 16.587], [3.736, 4.366, 16.963], [7.541, 7.941, 13.735], [8.986, 7.029, 15.43], [0.461, 6.614, 15.917]]}, "structure_after_r2SCAN": {"cell_angstrom": [10.5, 10.5, 30.0], "elements": "O Si O O O O O O O O O O O Si Si Si O O Si Si O O O O Si Si O Si Si O Si O Si O O O O Si O Si Si O O O Si O O O O O Si O O O O O O O Si O Si O Si O O Si Si Si Si O O O Hf O O Hf Hf O O O O O O O O O O O O Hf O O O Hf O Hf O O O O O O Hf O Hf O O Hf Hf Hf O O Hf O O O Hf Hf O O O O Hf O Hf Hf O Hf O Hf O Hf O O Hf Hf O O O Hf O O O Hf O Ce O O O O O O O Ce Ce O O Ce Ce O Ce Ce O O O O Ce O", "tags": "011001110001000011001101111100011001001110000010100101100001111000110011111211222221112122211112112122211122112122221122112121221122211222111212111111111111111111111111", "positions_angstrom": [[9.02, 7.674, 6.328], [8.621, 8.348, 12.45], [3.663, 7.781, 10.693], [6.569, 7.898, 8.938], [5.704, 0.952, 7.979], [1.987, 3.378, 12.169], [9.371, 9.721, 12.76], [2.563, 1.545, 10.254], [7.184, 9.766, 6.39], [5.627, 4.313, 5.762], [6.888, 3.154, 7.646], [1.484, 5.835, 13.184], [9.786, 10.264, 6.287], [10.114, 6.482, 6.666], [3.222, 9.884, 6.608], [6.782, 3.162, 6.018], [1.411, 8.502, 13.04], [3.461, 4.534, 14.128], [4.653, 4.762, 7.027], [9.652, 3.538, 6.302], [5.759, 6.166, 10.688], [9.523, 1.564, 14.634], [3.261, 10.345, 8.16], [5.779, 2.358, 10.043], [6.215, 2.103, 19.47], [2.2, 7.884, 9.996], [1.828, 9.47, 10.0], [2.643, 4.739, 12.768], [9.175, 4.836, 8.924], [6.327, 1.685, 5.528], [5.993, 0.391, 6.456], [7.002, 10.383, 10.02], [1.916, 10.152, 16.733], [0.166, 2.249, 6.161], [3.303, 5.57, 6.603], [9.704, 7.109, 12.795], [5.41, 5.811, 7.993], [2.508, 6.942, 7.02], [0.581, 1.277, 12.016], [6.428, 1.107, 10.91], [7.621, 8.965, 9.578], [2.224, 7.022, 8.612], [3.272, 8.268, 6.528], [9.987, 6.098, 8.258], [8.67, 9.215, 6.818], [1.891, 0.118, 5.987], [8.189, 8.225, 10.91], [4.352, 3.371, 7.864], [9.548, 9.355, 15.554], [10.084, 5.055, 5.856], [0.534, 0.724, 6.69], [9.704, 4.252, 10.335], [1.067, 7.062, 6.308], [6.709, 3.138, 16.219], [9.652, 2.406, 17.141], [8.748, 9.251, 8.44], [8.274, 3.358, 5.446], [9.363, 3.619, 7.886], [5.638, 2.512, 8.453], [2.946, 0.963, 12.894], [4.562, 0.734, 13.262], [3.534, 5.326, 11.578], [0.818, 7.145, 12.448], [4.597, 10.316, 5.888], [0.81, 0.624, 8.32], [6.348, 6.304, 9.193], [2.088, 1.8, 11.798], [4.47, 6.653, 11.528], [2.168, 0.381, 9.209], [7.698, 5.417, 9.188], [4.788, 7.154, 13.029], [1.072, 7.088, 10.862], [7.162, 7.987, 18.844], [0.065, 9.29, 20.505], [6.069, 3.738, 19.295], [1.877, 1.12, 23.811], [0.121, 8.175, 18.833], [0.386, 6.659, 20.244], [3.626, 7.519, 24.243], [3.626, 10.326, 24.184], [7.125, 10.328, 24.191], [7.128, 2.269, 24.242], [3.627, 5.077, 24.189], [7.211, 1.73, 20.689], [1.258, 3.847, 15.655], [3.566, 6.576, 20.033], [8.866, 5.123, 22.235], [1.779, 9.137, 15.523], [8.875, 7.844, 22.428], [8.876, 1.122, 23.814], [5.375, 10.371, 22.23], [3.582, 4.099, 20.594], [7.282, 7.469, 16.594], [3.861, 7.995, 18.498], [8.7, 9.549, 18.438], [1.877, 6.371, 23.816], [7.313, 9.056, 20.574], [1.431, 4.413, 18.323], [8.865, 10.372, 22.229], [4.188, 1.978, 16.413], [7.124, 5.079, 24.197], [5.375, 5.123, 22.234], [5.378, 1.122, 23.815], [1.638, 1.116, 16.086], [5.213, 5.374, 20.16], [3.282, 9.194, 20.215], [3.626, 2.267, 24.241], [0.127, 3.708, 22.716], [5.204, 0.486, 17.415], [1.954, 5.316, 20.075], [1.874, 5.119, 22.233], [7.156, 6.266, 20.319], [3.628, 8.957, 22.712], [1.877, 2.592, 22.424], [5.377, 7.844, 22.43], [1.874, 10.368, 22.228], [4.977, 3.563, 15.199], [9.095, 5.651, 20.197], [0.124, 10.326, 24.181], [0.127, 7.519, 24.241], [10.144, 1.366, 19.984], [1.822, 2.005, 18.707], [0.127, 8.956, 22.711], [0.18, 4.107, 20.639], [7.126, 3.712, 22.718], [10.395, 3.002, 18.905], [7.128, 7.52, 24.244], [3.627, 3.708, 22.715], [5.123, 2.139, 13.816], [9.872, 3.446, 15.35], [0.128, 2.268, 24.24], [8.875, 6.373, 23.819], [5.379, 2.594, 22.429], [3.338, 10.018, 17.554], [2.427, 2.851, 16.984], [5.378, 6.372, 23.819], [8.877, 2.596, 22.427], [0.125, 5.077, 24.186], [8.846, 5.066, 16.034], [8.518, 10.694, 20.174], [7.046, 1.28, 18.266], [1.876, 7.842, 22.426], [5.523, 6.588, 18.499], [7.126, 8.961, 22.715], [0.898, 9.91, 18.007], [2.357, 6.09, 15.989], [6.556, 10.341, 16.043], [1.909, 7.342, 18.124], [7.63, 1.792, 11.728], [9.493, 4.108, 13.501], [5.29, 0.45, 11.84], [4.644, 9.938, 14.216], [4.768, 1.411, 19.236], [8.492, 0.516, 16.434], [9.425, 2.855, 11.921], [5.889, 5.443, 15.356], [8.991, 6.984, 18.575], [0.597, 10.265, 13.948], [7.005, 4.97, 17.15], [8.754, 4.244, 18.898], [1.978, 0.29, 19.968], [5.528, 8.03, 14.83], [5.576, 9.159, 18.338], [4.003, 7.494, 16.402], [3.72, 4.444, 16.746], [7.511, 8.027, 13.612], [9.001, 7.208, 15.314], [0.434, 6.73, 15.874]]}, "run_times": ["melt and quench of 2 cells with the learned potential PET-MAD, 64 runs (168 atoms): 2,114 to 5,692 s each on 4 vCPUs (AMD EPYC, Intel Xeon).", "r²SCAN relaxation, 128 runs (168 atoms): 595 to 18,327 s each on 16 vCPUs (AMD EPYC, Intel Xeon).", "HSE06 single point, 4 runs (168 atoms): 548 to 1,435 s each on 16 vCPUs (AMD EPYC, Intel Xeon)."]}